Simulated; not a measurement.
{"formula": "CsGdTe4", "space_group": "P4/nbm", "property": "Mössbauer parameters", "of": {"nucleus": "155Gd"}, "method": {"name": "r²SCAN+rVV10", "program": "dft", "known_error": "In our tests its isomer shifts missed 17 measured ones by 0.02 mm/s on average, of a range of 0.7."}, "notes": ["The parameters are for atoms at rest. Velocities are for the γ ray of 86.5 keV. The coupling is eQVzz, for the ground level's tabulated quadrupole moment Q of +1270 mb (Stone, IAEA, INDC(NDS)-0833, 2021).", "The isomer shift is against a source in SmPd₃, from the density at the nucleus by a straight line that is fitted to the measured shifts of 17 sites. Thirteen of those sites are in closely related silicides, and none is in an oxide. In our tests on three metals, Vzz was 0.4 to 1.6 times the measured one.", "Spin–orbit coupling is left out, which can move the gradients at and beside Gd and Te. In our tests it moved some heavy elements' by next to nothing, and Bi's in Bi₂Se₃ by over half.", "The gradients are those of the magnetic state, whose order, uneven filling of the orbitals or slight distortion can give a site a gradient or an asymmetry that the structure's symmetry forbids.", "The remaining notes are on the crystal's structure and ground state.", "r²SCAN+rVV10 can choose the wrong magnetic order, or give one to a crystal that really has none."], "caution": "The crystal's structure or ground state is in some doubt; see the notes after the results.", "structure": {"origin_choice": 2, "cell": {"a": 6.879, "c": 9.424}, "sites": [["Cs", "2a", 0.25, 0.25, 0], ["Gd", "2b", 0.25, 0.25, 0.5], ["Te", "8m", 0.1061, 0.8939, 0.3048]], "relaxed_in": "r²SCAN+rVV10", "starting_structure": "a measured one from the Crystallography Open Database"}, "values": {"sites": {"Gd": {"isomer_shift_mm_per_s": 0.61, "quadrupole_coupling_mm_per_s": 1.58, "Vzz_1e21_V_per_m2": 3.59, "asymmetry": 0.0, "Vzz_axis": "along c"}}}, "ground_state": {"method": "r²SCAN+rVV10", "program": "dft", "energy_above_hull_meV_per_atom": 0, "magnetic_order": "antiferromagnetic"}, "notes_on_the_results": {"notes": ["No hyperfine field is given, since in our tests at Eu and Gd its contact part was 3 to 8 times the whole measured field.", "The remaining notes are on the crystal's structure and ground state.", "In r²SCAN+rVV10, a gap as narrow as this crystal's is often half the real one, or less."]}, "run_times": {"this_property": ["r²SCAN+rVV10 single point with electric field gradients (24 atoms, 48 k-points, spin-polarised): 1.9 min on 16 vCPUs (AMD EPYC)."]}}